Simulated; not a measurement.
{"title": "The residual resistivity of Ru (hcp) with Nb on sites of Ru, 6.2 for each 100 of all its sites", "composition, at.%": {"Ru": 93.8, "Nb": 6.2}, "the perfect crystal": "Ru (hcp), P6_3/mmc (194)", "series": ["The residual resistivity of Ru (hcp) with Nb on sites of Ru", "The residual resistivity of Ru (hcp) with defects, about 6 for each 100 of all the crystal's sites", "The residual resistivity of metals with Nb on sites of the host, about 6 for each 100 of all the crystal's sites"], "method": "The Kubo–Greenwood formula, summed by our own script on the levels and velocities of plane-wave PAW DFT in VASP 6.6.1, in r²SCAN, PBEsol and LDA, all on structures that PBEsol relaxed at 400 eV on 2×2×2 k-points. Each method has one self-consistent run on each cell, on 8 other inequivalent k-points, at 400 eV, with a Gaussian smearing of 0.1 eV and the PBE PAW datasets Nb_pv and Ru. The runs have no spin, and no moments were tried. A periodic cell conducts perfectly by itself, so each one's conductivity, as a mean over directions, was summed with an added scattering rate η of 0.1 to 0.5 eV (a Lorentzian's half width), and fitted to 1/(ρ + aη) + cη. The result is the cells' mean ρ, and the extrapolation is our own. The atoms are at rest, so it leaves out phonons, as well as grain boundaries, surfaces, spin–orbit coupling and localisation beyond the cell.", "structures found by": "Three supercells of different shapes each had 192 Ru sites. In each, 12 random Ru atoms were replaced by Nb. Each cell was shaken and relaxed on the learned potential PET-MAD, and PBEsol then relaxed its atoms and its cell. The disorder is frozen in, and wasn't annealed. We didn't calculate whether the crystal would hold so much, or would hold it in this form, so a real film may instead have other defects, clusters or a second phase.", "our tests": "We compared about 680 of our results with about 3 defects for each 100 sites, in PBEsol, with the dilute limit by another method and program, which they needn't match exactly. In hosts with ample carriers, about 530 defects with no spin gave a median of 0.99 times that limit, with four fifths between 0.78 and 1.22 times, and all between 0.3 and 2.5. Another 70 weak scatterers, whose limit is under 5 µΩ·cm, gave 0.8 to 2.3 times, and 34 that were run with spin 0.2 to 1.9. In semimetals and other hosts with few carriers, 46 gave 0.1 to 3.3 times. That leaves out the cases that we call unresolved and ten whose guests lay in another place, and no larger amount was compared. The functionals share these errors, so their spread is no bound on them.", "lab check": "This method narrowly passed its lab check on crystals. r²SCAN (or PBEsol, for three with moments) was off by a factor of 1.32 on average, where our limit for passing is 1.35, against the measured residual resistivities of 21 crystals with 2 to 26% of vacancies or solutes. It gave 0.6 to 1.3 times the measured value, but 3.5 times for one nitride whose perfect crystal is unstable. It put in the right order all ten pairs that differ only in amount, and whose measured values differ by over 20%. None had interstitials or exchanged atoms, and none was of NiAl, TiN, Ru, Mo, Rh or Ir.", "results": {"r²SCAN": {"the residual resistivity, in µΩ·cm": 16.4, "the same from each cell alone, µΩ·cm": [17.4, 15.9, 15.9], "the same from η of 0.2 to 0.6 eV, µΩ·cm": 17.7, "the same for the perfect crystal, which should give zero, µΩ·cm": 0.3, "states at the Fermi level, per eV and atom": 0.77, "the perfect crystal's states there": 0.83}, "PBEsol": {"the residual resistivity, in µΩ·cm": 16.1, "the same from each cell alone, µΩ·cm": [17.0, 15.7, 15.5], "the same from η of 0.2 to 0.6 eV, µΩ·cm": 17.4, "the same for the perfect crystal, which should give zero, µΩ·cm": 0.3, "states at the Fermi level, per eV and atom": 0.8, "the perfect crystal's states there": 0.85}, "LDA": {"the residual resistivity, in µΩ·cm": 15.9, "the same from each cell alone, µΩ·cm": [16.5, 15.6, 15.5], "the same from η of 0.2 to 0.6 eV, µΩ·cm": 17.2, "the same for the perfect crystal, which should give zero, µΩ·cm": 0.3, "states at the Fermi level, per eV and atom": 0.8, "the perfect crystal's states there": 0.86}}, "the methods' range, as % of their mean": 3, "the resistivity over the number of defects for each 100 of all the sites, µΩ·cm": {"r²SCAN": 2.6, "PBEsol": 2.6, "LDA": 2.5}, "each element's rough share of the states at the Fermi level within the atoms' spheres, in r²SCAN, %": {"Ru": 95, "Nb": 5}, "the relaxed cells, in PBEsol": {"density, g/cm³": 12.4, "the perfect crystal's density, g/cm³": 12.7, "swelling over the perfect crystal with as many sites, % by volume (unsure by 0.5 points or more)": 2.0, "the largest principal strain of any cell against the perfect crystal, at equal volumes, % (unsure by up to 2 points)": 0.2, "rms move of the atoms from their sites, Å": 0.04, "shortest and typical distance from an atom of the first element to the nearest of the second, Å": {"Nb–Nb": [2.79, 3.57], "Nb–Ru": [2.57, 2.65], "Ru–Ru": [2.57, 2.61]}}, "the first cell": {"vectors, Å": [[5.403, -9.36, -8.548], [10.803, -0.003, 8.548], [-5.4, -9.359, 8.549]], "atoms, Å": [["Nb", -0.01, -12.49, 5.35], ["Nb", 5.41, -12.51, 1.16], ["Nb", 5.41, -10.9, -1.14], ["Nb", 4.06, -10.13, 9.62], ["Nb", 5.39, -6.22, -1.09], ["Nb", 9.45, -10.17, 1.15], ["Nb", 9.47, -8.55, -1.15], ["Nb", 2.71, -15.61, -1.07], ["Nb", 6.76, -3.9, 3.22], ["Nb", 1.38, -8.64, -1.07], ["Nb", 10.78, -6.18, 7.46], ["Nb", -1.36, -3.89, 3.18], ["Ru", 1.33, -14.82, 1.08], ["Ru", 2.71, -15.61, 3.16], ["Ru", -0.01, -12.49, 1.1], ["Ru", 1.37, -13.25, 3.19], ["Ru", 1.38, -13.23, 7.53], ["Ru", -1.37, -10.12, 5.34], ["Ru", 0.01, -10.89, 7.49], ["Ru", -2.71, -7.83, 5.31], ["Ru", -1.33, -8.6, 7.49], ["Ru", 2.7, -17.18, 1.09], ["Ru", 4.06, -17.93, 3.22], ["Ru", 4.07, -14.83, 5.36], ["Ru", 5.43, -15.56, 7.49], ["Ru", 2.68, -12.48, 1.06], ["Ru", 4.03, -13.28, 3.25], ["Ru", 2.74, -12.47, 5.35], ["Ru", 4.07, -13.26, 7.48], ["Ru", 1.35, -10.17, 1.11], ["Ru", 2.7, -10.93, 3.23], ["Ru", 1.37, -10.11, 5.34], ["Ru", 2.68, -10.92, 7.44], ["Ru", 1.33, -10.14, 9.63], ["Ru", 2.7, -10.89, 11.79], ["Ru", -0.01, -7.81, 1.13], ["Ru", 1.36, -8.59, 3.2], ["Ru", 0.0, -7.8, 5.36], ["Ru", 1.36, -8.58, 7.48], ["Ru", 0.0, -7.8, 9.62], ["Ru", 1.37, -8.59, 11.74], ["Ru", -1.34, -5.48, 5.32], ["Ru", 0.05, -6.24, 7.48], ["Ru", 4.06, -14.86, 1.1], ["Ru", 5.41, -15.59, 3.2], ["Ru", 2.69, -12.48, -3.18], ["Ru", 4.03, -13.26, -1.11], ["Ru", 6.76, -14.83, 5.35], ["Ru", 8.1, -15.6, 7.48], ["Ru", 6.79, -13.28, 3.26], ["Ru", 5.41, -12.49, 5.33], ["Ru", 6.77, -13.26, 7.48], ["Ru", 5.42, -12.51, 9.61], ["Ru", 6.76, -13.25, 11.74], ["Ru", 4.02, -10.13, -3.26], ["Ru", 4.0, -10.12, 1.11], ["Ru", 5.4, -10.9, 3.25], ["Ru", 4.04, -10.14, 5.38], ["Ru", 5.42, -10.93, 7.45], ["Ru", 5.42, -10.93, 11.78], ["Ru", 2.71, -7.78, -3.24], ["Ru", 4.05, -8.57, -1.07], ["Ru", 2.71, -7.77, 1.1], ["Ru", 4.05, -8.59, 3.25], ["Ru", 2.69, -7.79, 5.34], ["Ru", 4.06, -8.56, 7.46], ["Ru", 2.69, -7.78, 9.62], ["Ru", 4.06, -8.56, 11.79], ["Ru", 8.1, -17.16, 5.35], ["Ru", 9.46, -17.93, 7.47], ["Ru", 1.36, -5.46, 1.11], ["Ru", 2.7, -6.24, 3.24], ["Ru", 1.35, -5.47, 5.32], ["Ru", 2.71, -6.25, 7.48], ["Ru", 6.77, -14.86, 1.07], ["Ru", 8.11, -15.61, 3.22], ["Ru", 0.02, -3.12, 1.04], ["Ru", 1.38, -3.9, 3.2], ["Ru", 5.41, -12.48, -3.22], ["Ru", 6.79, -13.3, -1.09], ["Ru", 9.45, -14.84, 9.61], ["Ru", 0.0, -15.6, 3.22], ["Ru", 8.12, -12.49, 5.37], ["Ru", 9.45, -13.28, 7.48], ["Ru", 8.11, -12.47, 9.6], ["Ru", -1.37, -13.27, 3.16], ["Ru", 6.74, -10.09, 1.11], ["Ru", 8.07, -10.95, 3.26], ["Ru", 6.77, -10.12, 5.36], ["Ru", 8.1, -10.93, 7.49], ["Ru", 6.79, -10.14, 9.62], ["Ru", 8.12, -10.93, 11.76], ["Ru", 6.75, -10.13, 13.89], ["Ru", -2.7, -10.91, 7.47], ["Ru", 5.4, -7.82, -3.25], ["Ru", 6.76, -8.57, -1.06], ["Ru", 5.4, -7.83, 1.1], ["Ru", 6.76, -8.58, 3.25], ["Ru", 5.41, -7.8, 5.34], ["Ru", 6.74, -8.58, 7.5], ["Ru", 5.43, -7.78, 9.63], ["Ru", 6.74, -8.59, 11.74], ["Ru", 5.42, -7.79, 13.9], ["Ru", -4.08, -8.61, 7.47], ["Ru", 4.01, -5.48, -3.26], ["Ru", 4.03, -5.45, 1.12], ["Ru", 5.38, -6.27, 3.2], ["Ru", 4.06, -5.45, 5.35], ["Ru", 5.39, -6.24, 7.49], ["Ru", 4.05, -5.46, 9.62], ["Ru", 5.4, -6.25, 11.75], ["Ru", 9.45, -14.83, 5.34], ["Ru", 10.77, -15.61, 7.49], ["Ru", -2.73, -12.46, 5.33], ["Ru", 4.02, -3.88, -1.04], ["Ru", 2.69, -3.11, 1.08], ["Ru", 4.03, -3.89, 3.22], ["Ru", 2.71, -3.12, 5.34], ["Ru", 4.05, -3.91, 7.49], ["Ru", 8.13, -12.52, 1.07], ["Ru", 9.45, -13.27, 3.21], ["Ru", 1.35, -0.77, 1.06], ["Ru", 2.69, -1.57, 3.17], ["Ru", 6.79, -10.11, -3.25], ["Ru", 8.12, -10.97, -1.1], ["Ru", 0.01, -17.16, 1.05], ["Ru", 6.74, -8.58, -5.38], ["Ru", 10.79, -12.5, 5.36], ["Ru", 1.34, -13.24, -1.06], ["Ru", 10.82, -10.94, 3.24], ["Ru", 9.45, -10.14, 5.33], ["Ru", 10.77, -10.95, 7.48], ["Ru", 9.45, -10.14, 9.6], ["Ru", -0.01, -10.91, 3.2], ["Ru", 8.09, -7.78, -3.25], ["Ru", 8.07, -7.77, 1.09], ["Ru", 9.44, -8.56, 3.21], ["Ru", 8.09, -7.8, 5.37], ["Ru", 9.41, -8.61, 7.48], ["Ru", 8.11, -7.8, 9.62], ["Ru", -1.35, -8.59, 3.22], ["Ru", 1.39, -14.84, 5.29], ["Ru", 8.14, -6.2, -1.09], ["Ru", 6.75, -5.46, 1.09], ["Ru", 8.12, -6.27, 3.22], ["Ru", 6.75, -5.48, 5.37], ["Ru", 8.06, -6.25, 7.5], ["Ru", 6.76, -5.46, 9.63], ["Ru", 8.08, -6.28, 11.78], ["Ru", 12.14, -14.81, 5.31], ["Ru", 5.39, -3.12, 1.02], ["Ru", 5.38, -3.12, 5.35], ["Ru", 6.75, -3.91, 7.45], ["Ru", 10.82, -12.52, 1.06], ["Ru", 12.13, -13.27, 3.19], ["Ru", -1.35, -10.14, 9.63], ["Ru", 5.41, -1.53, 3.2], ["Ru", 9.46, -10.17, -3.23], ["Ru", 10.84, -10.94, -1.08], ["Ru", 12.15, -10.16, 5.31], ["Ru", 2.68, -10.97, -1.05], ["Ru", 10.84, -7.77, 1.09], ["Ru", 12.15, -8.59, 3.21], ["Ru", 10.79, -7.81, 5.3], ["Ru", 9.45, -5.46, 1.08], ["Ru", 10.8, -6.22, 3.22], ["Ru", 9.42, -5.44, 5.3], ["Ru", 9.45, -5.47, 9.62], ["Ru", 0.02, -6.27, 3.21], ["Ru", 2.72, -12.48, 9.6], ["Ru", 9.49, -3.89, 3.2], ["Ru", 8.12, -3.11, 5.38], ["Ru", 9.43, -3.87, 7.5], ["Ru", 8.07, -3.1, 9.59], ["Ru", 6.75, -0.77, 5.34], ["Ru", 8.09, -1.53, 7.47], ["Ru", 12.18, -10.12, 1.05], ["Ru", 13.49, -10.9, 3.18], ["Ru", 5.44, -17.14, 5.29], ["Ru", 12.19, -8.59, -1.07], ["Ru", 13.5, -7.8, 1.07], ["Ru", 4.05, -8.58, -5.38], ["Ru", 6.76, -14.81, 9.62], ["Ru", 13.5, -6.25, 3.16], ["Ru", 12.17, -5.44, 5.31], ["Ru", 2.7, -6.22, -1.06], ["Ru", 10.79, -3.14, 5.35], ["Ru", 1.36, -3.87, -1.08], ["Ru", 4.05, -10.14, 13.88], ["Ru", 10.8, -1.56, 7.47], ["Ru", 14.86, -10.15, 1.06], ["Ru", 5.41, -10.88, -5.34]]}, "run_times": ["relaxations with the learned potential PET-MAD, and not DFT, 4 runs (192 atoms): 26 to 36 s each on 4 vCPUs (AMD EPYC).", "PBEsol relaxation, in VASP, 4 runs (192 atoms): 1,174 to 2,544 s each on 32 vCPUs (AMD EPYC, Intel Xeon).", "r²SCAN single point with optical matrix elements, in VASP, 6 runs (192 atoms): 1,785 to 6,670 s each on 32 vCPUs (AMD EPYC, Intel Xeon).", "PBEsol single point with optical matrix elements, in VASP, 6 runs (192 atoms): 1,512 to 3,858 s each on 32 vCPUs (AMD EPYC).", "LDA single point with optical matrix elements, in VASP, 6 runs (192 atoms): 1,938 to 4,275 s each on 32 vCPUs (AMD EPYC, Intel Xeon)."]}